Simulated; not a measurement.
{"formula": "ThMn2Ge2", "space_group": "I4/mmm", "property": "optical response and colour of a metal", "method": {"name": "r²SCAN", "program": "our DFT code", "known_error": "In our tests on 21 metals, its reflectance near 633 nm missed the measured one by 4 percentage points in the median, but by 19 to 28 in copper, TiN and AuAl₂, and in an earlier test by 38 in VN."}, "notes": ["The spectrum is that of independent particles, without local fields or spin–orbit coupling. The free electrons' damping isn't calculated, but taken as 0.1 eV. The transitions between bands are smeared by 0.1 eV, and their lifetimes, which would smooth peaks and dips, are left out.", "A reflectance is a flat surface's at normal incidence, and the colour is that of its mirror reflection in daylight. They and ε are means over polarisations. The film is free-standing and has that mean ε, and the sunlight is AM1.5G. The sphere is far smaller than the wavelength, and a value for a range is a mean over photon energy.", "These are the figures of the magnetic order that is given, and can change much with that order. The plasma energy and colour can be far off if the moments are false.", "The lowest plasmon is taken as the first energy at which ε₁ rises through zero with an ε₂ under 2, or under 5 if that zero is sharp. The strongest peak of energy loss can lie far higher. Over 8 eV ε₁ often grazes zero, so the plasmon can be many eV wide, and another zero could have counted. Its energy hasn't been tested against measurement.", "The remaining notes are on the crystal's structure and ground state.", "r²SCAN can give a metal moments that are too large, or that the real one lacks, and can choose the wrong order.", "r²SCAN's large moments on Mn made several metals' volumes over 5% too large in our tests."], "values": {"unscreened_plasma_energy_of_free_electrons_eV": 2.36, "least_unscreened_plasma_energy_over_polarisations_eV": 1.98, "polarisation_of_plasmon_and_onset": "along c", "lowest_plasmon_eV": 15.71, "interband_onset_eV": null, "reflectance_percent": {"450 nm": 46, "550 nm": 51, "633 nm": 51, "650 nm": 50}, "permittivity_at_633_nm": {"ε1": 7.9, "ε2": 22}, "interband_ε2": {"0.5 eV": 42, "0.75 eV": 38, "1 eV": 24, "1.25 eV": 19, "1.5 eV": 22, "2 eV": 22, "3 eV": 14, "5 eV": 11}, "colour_CIELAB": {"L*": 76, "a*": -1, "b*": 4, "C*": 4}, "sunlight_absorbed_by_an_opaque_piece_percent": 49, "daylight_through_a_10_nm_film_percent": 22, "width_of_hyperbolic_range_eV": 0.0, "absorption_of_a_small_sphere_in_water_um2_per_um3": {"400 to 700 nm": 13, "700 to 1350 nm": 4.7}, "mean_interband_ε2_from_800_to_2500_nm": 28}, "structure": {"cell": {"a": 4.115, "c": 11.139}, "sites": [["Th", "2a", 0, 0, 0], ["Mn", "4d", 0, 0.5, 0.25], ["Ge", "4e", 0, 0, 0.3827]], "relaxed_in": "r²SCAN", "starting_structure": "a calculated one from the Materials Project"}, "ground_state": {"method": "r²SCAN", "program": "our DFT code", "energy_above_hull_meV_per_atom": 0, "magnetic_order": "antiferromagnetic"}, "repeats": [{"of": "a metal's optical spectrum", "report": ["Where the record gives no value, any figure that this repeat has for it isn't a value either.", "Optical spectrum by independent particles, in VASP with r²SCAN, on the structure that r²SCAN relaxed in our DFT code, without local fields or spin–orbit coupling. It takes from our DFT code what the highest bands add to ε₁. The free electrons' damping isn't calculated, but taken as 0.1 eV. VASP smears the transitions by 0.25 eV, against 0.1 in our DFT code, so more of the lowest ones' absorption can show at 0.5 eV.", "The free electrons' plasma energy is 2.29 eV (2.1 across c and 2.6 along c). The plasmon is given for light polarised along c, where the crystal conducts best. That polarisation's ε₁ first rises through zero at 0.42 eV, but with an ε₂ of 61 that is too damped to count as a plasmon. The lowest zero that is sharp, or has little loss, is the plasmon at 15.70 eV.", "The transitions between bands give a mean ε₂ of 37 at 0.5 eV, 26 at 1 eV, 21 at 2 eV, 14 at 3 eV and 11 at 5 eV. For light polarised along c, their ε₂ is already over 1 at 0.3 eV, the lowest energy that is looked at, so no onset is given. A clear window, in which it stays under 1 just above the plasmon, is looked for only where the plasmon lies under 5 eV.", "At 633 nm (1.96 eV) the mean ε is 7.4 + 21i, which carries no surface plasmon at this wavelength, so that the quality −ε₁/ε₂ counts as 0, and a flat surface reflects 50%, as a mean over polarisations. By axis it reflects 48% across c and 54% along c, a contrast of 6 points.", "It reflects 47% at 450 nm, 50% at 550 nm and 50% at 650 nm. In daylight that is a lightness L* of 76, with a* = −1 (red is positive and green negative) and b* = 3 (yellow is positive and blue negative), for a chroma of 3.", "An opaque piece absorbs 49% of sunlight (AM1.5G), and a free film 10 nm thick, with its ε averaged over directions, would pass 22% of daylight.", "A sphere of it in water, far smaller than the wavelength, has a cross-section for absorption, in μm² for each μm³, of 13 from 400 to 700 nm and 4.7 from 700 to 1350 nm, as means over photon energy. It has no strong, clear peak between 0.5 and 5 eV, but rises to 45 by 5 eV. The sphere's plasmon needs ε₁ near −3.5 and a small ε₂.", "From 800 to 2500 nm the transitions between bands give a mean ε₂ of 27. Within that range their ε₂ is 37 at 0.5 eV, 35 at 0.75 eV, 26 at 1 eV, 21 at 1.25 eV and 21 at 1.5 eV.", "From 3.28 eV to 4.95 eV, ε₁ is negative for one polarisation and positive for another, and that is the widest of several such stretches. But to count as hyperbolic it has to be larger in size than ε₂ in both, and no such range is 0.05 eV wide. Within that stretch it comes nearest at 4.18 eV, where ε is 2.8 + 13i across c and −1.9 + 11i along c.", "These values are from the mean of the spectra on several k-meshes, whose plasma energies are 2.3, 2.3 and 2.3 eV."]}], "notes_on_the_results": {"notes": ["The free electrons' plasma energy is 2.36 eV (2.0 across c and 3.0 along c). The plasmon is given for light polarised along c, where the crystal conducts best. That polarisation's ε₁ first rises through zero at 0.39 eV, but with an ε₂ of 54 that is too damped to count as a plasmon. The lowest zero that is sharp, or has little loss, is the plasmon at 15.71 eV.", "Up to 8 eV, the mean ε₂ of the transitions between bands has a local peak of 43 at 0.6 eV. For light polarised along c, the ε₂ of the transitions between bands is already over 1 at 0.3 eV, the lowest energy that is looked at, so no onset is given. A clear window, in which it stays under 1 just above the plasmon, is looked for only where the plasmon lies under 5 eV.", "At 633 nm, depending on the polarisation, it reflects 49% across c and 55% along c, a contrast of 6 points.", "The absorption of a small sphere of it in water has no strong, clear peak between 0.5 and 5 eV, but rises to 45 μm² per μm³ by 5 eV. The sphere's plasmon needs ε₁ near −3.5 and a small ε₂.", "From 3.16 eV to 4.94 eV, ε₁ is negative for one polarisation and positive for another, and that is the widest of several such stretches. But to count as hyperbolic it has to be larger in size than ε₂ in both, and no such range is 0.05 eV wide. Within that stretch it comes nearest at 4.12 eV, where ε is 3.0 + 13i across c and −2.0 + 12i along c."]}, "run_times": {"this_property": ["Our DFT code, r²SCAN single point with independent-particle optics (10 atoms, 432 k-points, 99 empty bands, spin-polarised): 45 min on 4 vCPUs (AMD EPYC)."]}}